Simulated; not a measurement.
{"formula": "KPSe2S", "space_group": "Immm", "property": "band gap", "method": {"name": "HSE06, without phonons or spin–orbit coupling, but for the values that name the coupling", "program": "dft", "known_error": "In our tests on 150 semiconductors to which it gave 1 to 4 eV, HSE06 missed the measured gap by 0.3 eV on average, and was up to about 1 eV too narrow in ionic ones."}, "notes": ["HSE06's band edges were sought on its k-mesh, at points where the ground state's bands lie at or near their edges, and where its own levels pointed to a narrower gap. So a place that symmetry doesn't fix is usually taken from those bands, and is only rough.", "Coordinates of k are in the reciprocal axes of the conventional cell."], "structure": {"cell": {"a": 7.134, "b": 8.352, "c": 9.282}, "sites": [["K", "4g", 0, 0.2597, 0], ["P", "4i", 0, 0, 0.3413], ["Se", "8m", 0.2557, 0, 0.2232], ["S", "4h", 0, 0.1871, 0.5]], "relaxed_in": "r²SCAN+rVV10", "starting_structure": "a calculated one, made by putting other elements into a structure from the Materials Project or the Crystallography Open Database and relaxing it with the learned potential PET-OMat"}, "values": {"band_gap_eV": 1.9, "gap_type": "indirect", "valence_top_at": "near k = (0, 0, 0.3)", "conduction_bottom_at": "zone-boundary point k = (0, 0.5, 0.5)", "least_direct_gap_eV": 1.93, "least_direct_gap_at": "zone-boundary point k = (0, 0.5, 0.5)", "band_gap_with_spin_orbit_eV": 1.9}, "ground_state": {"method": "r²SCAN+rVV10", "program": "dft", "energy_above_hull_meV_per_atom": 22, "band_gap_eV": 1.28, "magnetic_order": "none"}, "notes_on_the_results": {"notes": ["Spin–orbit coupling doesn't change the gap in r²SCAN on this structure, and so is taken not to change HSE06's."]}, "run_times": {"this_property": ["HSE06 single point with band energies (10 atoms, 4×4×4 k-mesh, bands at 3 k-points): 23 s on 16 vCPUs (Intel Xeon).", "r²SCAN single point, 2 runs (10 atoms): 13 s (45 k-points) and 21 s (144 k-points) on 4 vCPUs (Intel Xeon).", "r²SCAN single point with band energies, 3 runs (10 atoms, 45 k-points): from 14 s (bands at 27 k-points) to 41 s (bands at 53 k-points) on 4 vCPUs (Intel Xeon), summing to 75 s.", "r²SCAN+SOC single point with band energies (10 atoms, 45 k-points, with a search for the band edges over many further k-points): 23 s on 16 vCPUs (Intel Xeon).", "Together these used 20 vCPU-minutes.", "Of these, the runs added for a study of the band edges with spin–orbit coupling (methods run: r²SCAN, r²SCAN+SOC) used 13 vCPU-minutes.", "A calculation may also rest on runs that weren't added for it."]}}